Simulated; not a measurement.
{"material": "amorphous SiO₂/largely crystalline HfO₂ with an oxide layer of 50% Lu and 50% V", "family": "dipole layers between amorphous silica and largely crystalline hafnia", "design": {"dopant": "V", "codopant": "Lu", "share": 50}, "added_cations_1e14_per_cm2": {"Lu": 3.63, "V": 3.63}, "method": "Learned potentials made this structure. NEP89 quenched the two films, and PET-MAD relaxed them, and then, with every mass set to 25 u, melted the middle of the stack at 5000 K, held it at 3200 K for 4.5 ps, cooled it to 1400 K in 9 ps and then to 100 K, and relaxed it. r²SCAN at 500 eV (PAW, Γ point, dipole correction) then relaxed it for up to 12 steps, towards 0.12 eV/Å. Atoms tagged 0 stayed where the potentials put them, and those tagged 2 moved as one body. The undoped stacks' and crystalline oxides' values were calculated beforehand in the DFT code, with the same PAW files. A threshold shift is the vacuum step of a blank, which is the same stack with a layer of HfO₂, less this stack's.", "check_against_measurements": "This method missed its check: for six elements, differences between mean shifts were 0.32 V off, where 0.25 was allowed and predicting no change gives 0.44. That supports a large change's direction, and not its size. The other quantities are unchecked. No measured shift was compared for Lu. No measured shift was compared for V.", "limits": "There is no silicon channel, gate metal or fixed charge, and the layer was put at the interface by hand. The potentials have no explicit long-range electrostatics. PET-MAD's energies favour large dipoles more than r²SCAN's do, so it probably exaggerates differences between layers. The slab's free faces can set its gap. The melt's height is fixed by an assumed volume for each oxide, which the added thickness mostly repeats.", "note": "This is one small glass. Its step scatters from glass to glass by 0.6 to 1.2 V, depending on the layer, so only the mean of many is a prediction. A state's shares are as the DFT code divides it among the atoms, and another division would give other shares.", "zero_of_the_shifts": "The blank only adds HfO₂ to HfO₂, which should shift nothing, yet its vacuum step lies 0.26 ± 0.05 V from that of the stack with no layer, for an unknown cause. So the zero of these shifts is unsure by about that much, and those from the blank were mostly more negative than the measured ones. This layer's mean shift is negative from the blank and positive from the stack with no layer, so the calculation doesn't show which way it moves a threshold.", "threshold_shift_of_all_cells_V": {"mean": -0.132, "standard_error": 0.076, "cells": 128, "mean_from_the_stack_with_no_layer": 0.132}, "r2SCAN": {"vacuum_step_hafnia_less_silica_eV": -1.76, "slab_gap_eV": 1.839, "highest_filled_state_shares": {"O": 0.91, "Si": 0.02, "Hf": 0.0, "V": 0.0, "Lu": 0.06}, "lowest_empty_state_shares": {"O": 0.21, "Si": 0.01, "Hf": 0.01, "V": 0.76, "Lu": 0.0}, "threshold_shift_V": -0.163, "largest_force_left_eV_per_angstrom": 0.445, "dopants": {"Lu": {"effective_coordination_number": 4.61, "oxygen_bond_angstrom": 2.17, "share_of_its_oxygens_on_Si": 0.41, "share_of_its_oxygens_on_Hf": 0.29}, "V": {"effective_coordination_number": 4.03, "oxygen_bond_angstrom": 1.739, "share_of_its_oxygens_on_Si": 0.35, "share_of_its_oxygens_on_Hf": 0.35}}, "Si_O_Si_bridges": 42, "oxygens_on_one_Si": 12, "O_O_bonds": 0}, "structure_from_the_learned_potentials": {"cell_angstrom": [10.5, 10.5, 30.0], "elements": "O O O O O Si O Si O O O O Si O Si O Si O Si O O O O Si O Si Si Si O Si O O O Si O Si Si O Si Si O O Si O O Si O Si O O O O O O O Si Si O O O O Si O O O O O O Si O O Si O O O O Hf O Hf Hf Hf Hf O O O O O O O Hf O O O O O O Hf O Hf Hf O O O O O O Hf O O O O Hf O Hf O O O Hf O Hf O O O O Hf O O O O O Hf Hf Hf O O Hf Hf O O Hf O Hf Hf Hf O V O Lu O O O O V Lu O O Lu Lu O O V O O O O O V O", "tags": "111010001010100110011111111010010001111111010010001100111010000001000010112111222221212221211121221211112122112121212222221122122212111112112112111111111111111111111111", "positions_angstrom": [[4.661, 1.66, 10.664], [2.609, 7.472, 9.915], [5.222, 7.045, 10.212], [7.817, 4.798, 8.243], [10.467, 4.022, 12.416], [1.522, 1.25, 6.492], [5.402, 3.393, 7.986], [4.64, 0.647, 6.624], [5.843, 0.486, 12.967], [2.52, 8.545, 5.672], [3.78, 4.895, 9.955], [1.077, 5.396, 6.973], [4.538, 0.334, 9.684], [9.558, 6.74, 8.204], [8.636, 4.002, 7.087], [9.364, 1.053, 9.528], [2.358, 6.167, 13.017], [3.071, 0.876, 6.378], [10.462, 2.067, 8.846], [0.197, 6.087, 15.301], [8.777, 6.151, 16.899], [7.635, 6.85, 9.896], [4.641, 3.133, 12.851], [10.146, 5.539, 11.96], [10.002, 1.549, 11.989], [1.716, 6.253, 15.775], [4.894, 0.071, 14.262], [1.106, 8.886, 6.39], [9.214, 6.245, 13.111], [4.436, 5.568, 5.991], [0.708, 10.421, 5.93], [0.639, 2.897, 10.06], [4.964, 9.688, 5.99], [10.241, 6.297, 6.785], [1.336, 2.779, 5.887], [5.97, 0.967, 11.402], [3.771, 6.474, 10.483], [7.387, 1.726, 11.237], [3.094, 3.161, 13.138], [8.837, 0.874, 11.084], [3.616, 6.518, 12.103], [9.596, 5.373, 10.437], [2.011, 4.146, 6.519], [8.533, 9.954, 11.705], [1.316, 8.785, 8.017], [4.153, 4.334, 8.471], [2.061, 2.378, 12.176], [5.995, 3.208, 6.462], [0.04, 7.7, 6.007], [4.352, 5.691, 7.612], [1.031, 6.396, 12.114], [1.539, 9.68, 15.845], [7.597, 3.036, 6.356], [9.241, 5.176, 6.118], [3.078, 10.13, 9.7], [0.558, 2.715, 11.669], [6.55, 6.647, 11.086], [9.753, 3.099, 7.828], [6.687, 7.649, 12.316], [5.626, 4.54, 5.597], [3.855, 8.33, 7.911], [4.02, 8.399, 6.282], [4.667, 7.1, 5.546], [5.421, 1.825, 5.858], [1.115, 1.322, 8.038], [5.767, 10.09, 10.493], [2.792, 3.655, 7.872], [5.012, 0.698, 8.208], [2.661, 8.774, 8.934], [3.067, 4.83, 5.477], [2.49, 4.623, 13.413], [8.626, 5.834, 9.173], [3.966, 5.495, 18.907], [5.826, 3.003, 20.291], [2.238, 1.991, 24.521], [5.704, 5.523, 20.903], [3.893, 9.38, 20.424], [2.189, 8.202, 20.776], [7.488, 8.389, 24.094], [2.237, 5.802, 22.999], [0.488, 8.39, 24.097], [0.488, 3.138, 24.096], [7.488, 6.916, 22.706], [9.248, 10.234, 20.677], [0.487, 9.64, 22.512], [0.539, 5.274, 18.91], [0.489, 1.667, 22.707], [5.739, 7.244, 24.52], [0.488, 4.39, 22.514], [9.217, 6.414, 18.857], [9.236, 9.683, 24.468], [4.069, 0.32, 19.009], [2.312, 5.484, 20.896], [5.206, 4.177, 15.643], [9.237, 1.991, 24.52], [9.102, 2.94, 20.533], [3.989, 8.388, 24.098], [7.487, 1.666, 22.706], [5.685, 1.447, 19.002], [5.737, 5.802, 22.998], [7.323, 5.188, 18.859], [2.408, 2.96, 20.477], [7.749, 7.774, 19.342], [4.021, 2.808, 18.381], [2.238, 7.242, 24.523], [0.16, 7.805, 19.294], [5.737, 0.553, 22.996], [9.238, 7.242, 24.522], [5.853, 0.397, 20.848], [2.159, 0.319, 20.817], [3.986, 4.388, 22.515], [0.609, 9.472, 20.368], [7.487, 9.639, 22.511], [5.627, 6.812, 19.274], [3.986, 9.638, 22.513], [3.309, 0.074, 14.027], [2.235, 9.684, 24.471], [2.237, 0.553, 22.997], [0.488, 6.916, 22.708], [9.238, 0.554, 22.995], [5.738, 1.993, 24.521], [5.737, 4.434, 24.473], [5.638, 8.324, 20.647], [9.15, 5.554, 20.792], [7.488, 3.138, 24.097], [3.988, 1.666, 22.708], [1.655, 9.932, 18.5], [3.987, 6.915, 22.71], [7.486, 4.389, 22.513], [2.235, 4.433, 24.474], [7.57, 4.098, 20.527], [9.238, 5.803, 22.998], [7.366, 9.492, 20.328], [3.821, 7.955, 18.942], [7.544, 5.427, 14.81], [2.296, 1.531, 18.945], [4.03, 4.148, 20.371], [9.237, 4.432, 24.47], [0.544, 2.339, 18.923], [3.588, 3.398, 16.396], [5.738, 9.684, 24.47], [0.431, 3.789, 20.3], [2.123, 6.699, 19.337], [3.988, 3.138, 24.098], [5.99, 6.99, 17.27], [6.914, 1.665, 15.84], [5.659, 9.21, 14.661], [6.246, 9.005, 16.691], [2.442, 6.923, 14.469], [2.378, 1.573, 16.801], [8.416, 8.026, 14.979], [3.978, 9.354, 16.741], [2.053, 0.885, 15.137], [7.498, 9.132, 13.287], [0.648, 1.192, 14.528], [7.655, 0.176, 15.828], [6.829, 5.058, 16.774], [6.328, 4.156, 13.447], [6.796, 2.448, 17.423], [5.216, 1.181, 15.476], [2.407, 9.049, 17.117], [6.757, 10.254, 18.496], [2.914, 2.537, 14.664], [2.364, 4.899, 16.355], [6.582, 5.146, 11.683], [1.921, 7.284, 17.088], [8.959, 6.441, 14.911], [7.489, 2.632, 14.621]]}, "structure_after_r2SCAN": {"cell_angstrom": [10.5, 10.5, 30.0], "elements": "O O O O O Si O Si O O O O Si O Si O Si O Si O O O O Si O Si Si Si O Si O O O Si O Si Si O Si Si O O Si O O Si O Si O O O O O O O Si Si O O O O Si O O O O O O Si O O Si O O O O Hf O Hf Hf Hf Hf O O O O O O O Hf O O O O O O Hf O Hf Hf O O O O O O Hf O O O O Hf O Hf O O O Hf O Hf O O O O Hf O O O O O Hf Hf Hf O O Hf Hf O O Hf O Hf Hf Hf O V O Lu O O O O V Lu O O Lu Lu O O V O O O O O V O", "tags": "111010001010100110011111111010010001111111010010001100111010000001000010112111222221212221211121221211112122112121212222221122122212111112112112111111111111111111111111", "positions_angstrom": [[4.715, 1.534, 10.744], [2.586, 7.47, 9.912], [5.184, 7.065, 10.177], [7.817, 4.798, 8.243], [10.448, 3.899, 12.401], [1.522, 1.25, 6.492], [5.402, 3.393, 7.986], [4.64, 0.647, 6.624], [5.866, 0.21, 12.97], [2.52, 8.545, 5.672], [3.772, 4.886, 9.954], [1.077, 5.396, 6.973], [4.58, 0.285, 9.673], [9.558, 6.74, 8.204], [8.636, 4.002, 7.087], [9.309, 1.096, 9.546], [2.373, 5.97, 12.977], [3.071, 0.876, 6.378], [10.462, 2.067, 8.846], [0.008, 5.798, 15.018], [8.654, 5.506, 16.63], [7.653, 6.888, 9.861], [4.742, 2.921, 12.949], [10.122, 5.423, 11.934], [10.033, 1.461, 11.99], [1.486, 5.835, 15.617], [4.863, -0.358, 14.185], [1.106, 8.886, 6.39], [9.071, 6.089, 12.988], [4.436, 5.568, 5.991], [0.708, 10.421, 5.93], [0.677, 2.84, 10.072], [4.964, 9.688, 5.99], [10.241, 6.297, 6.785], [1.336, 2.779, 5.887], [6.002, 0.773, 11.447], [3.745, 6.465, 10.472], [7.364, 1.724, 11.427], [3.166, 2.933, 13.185], [8.844, 0.84, 11.103], [3.592, 6.478, 12.09], [9.572, 5.284, 10.41], [2.011, 4.146, 6.519], [8.456, 9.921, 11.674], [1.316, 8.785, 8.017], [4.153, 4.334, 8.471], [2.114, 2.222, 12.158], [5.995, 3.208, 6.462], [0.04, 7.7, 6.007], [4.352, 5.691, 7.612], [1.022, 6.231, 12.109], [1.573, 9.198, 15.65], [7.597, 3.036, 6.356], [9.241, 5.176, 6.118], [3.109, 10.108, 9.719], [0.621, 2.614, 11.674], [6.527, 6.624, 10.99], [9.753, 3.099, 7.828], [6.702, 7.55, 12.265], [5.626, 4.54, 5.597], [3.855, 8.33, 7.911], [4.02, 8.399, 6.282], [4.667, 7.1, 5.546], [5.421, 1.825, 5.858], [1.115, 1.322, 8.038], [5.853, 10.014, 10.403], [2.792, 3.655, 7.872], [5.012, 0.698, 8.208], [2.661, 8.774, 8.934], [3.067, 4.83, 5.477], [2.579, 4.42, 13.312], [8.626, 5.834, 9.173], [3.662, 4.67, 18.6], [5.574, 2.194, 20.186], [1.975, 1.164, 24.299], [5.43, 4.736, 20.63], [3.656, 8.576, 20.207], [1.929, 7.439, 20.556], [7.225, 7.561, 23.872], [1.973, 4.975, 22.777], [0.224, 7.562, 23.874], [0.225, 2.311, 23.874], [7.225, 6.088, 22.484], [8.99, 9.471, 20.491], [0.224, 8.813, 22.29], [0.274, 4.514, 18.708], [0.225, 0.84, 22.484], [5.476, 6.416, 24.298], [0.225, 3.563, 22.291], [8.976, 5.652, 18.678], [8.972, 8.855, 24.245], [3.8, -0.481, 18.792], [2.08, 4.722, 20.662], [4.866, 3.607, 15.971], [8.973, 1.164, 24.298], [8.822, 2.18, 20.303], [3.725, 7.561, 23.875], [7.223, 0.838, 22.484], [5.413, 0.665, 18.862], [5.474, 4.975, 22.776], [7.133, 4.426, 18.579], [2.096, 2.188, 20.371], [7.556, 7.045, 19.076], [3.752, 2.05, 18.407], [1.974, 6.414, 24.3], [-0.108, 7.043, 19.119], [5.473, -0.274, 22.774], [8.974, 6.414, 24.299], [5.575, -0.43, 20.635], [1.917, -0.468, 20.629], [3.722, 3.561, 22.293], [0.35, 8.714, 20.144], [7.224, 8.812, 22.288], [5.344, 6.019, 18.962], [3.722, 8.811, 22.291], [3.294, -0.306, 13.868], [1.972, 8.856, 24.248], [1.974, -0.274, 22.775], [0.225, 6.089, 22.485], [8.974, -0.274, 22.773], [5.474, 1.165, 24.299], [5.474, 3.607, 24.25], [5.411, 7.516, 20.357], [8.878, 4.787, 20.584], [7.224, 2.31, 23.874], [3.724, 0.839, 22.485], [1.388, 9.235, 18.31], [3.724, 6.087, 22.488], [7.222, 3.562, 22.291], [1.971, 3.606, 24.251], [7.284, 3.326, 20.274], [8.974, 4.975, 22.775], [7.126, 8.704, 20.098], [3.56, 7.164, 18.731], [7.357, 4.998, 14.471], [2.036, 0.779, 18.833], [3.756, 3.364, 20.152], [8.974, 3.604, 24.248], [0.296, 1.606, 18.706], [3.22, 2.972, 16.545], [5.475, 8.856, 24.247], [0.15, 3.025, 20.097], [1.839, 5.964, 19.119], [3.724, 2.31, 23.875], [5.847, 6.278, 17.036], [6.8, 1.178, 15.842], [5.617, 8.765, 14.497], [6.27, 8.263, 16.467], [2.361, 6.609, 14.478], [2.184, 1.022, 16.688], [8.11, 7.602, 15.095], [3.945, 8.603, 16.578], [2.023, 0.443, 14.98], [7.575, 8.944, 13.325], [0.631, 0.648, 14.288], [7.629, -0.238, 15.541], [6.75, 4.296, 16.438], [6.657, 3.666, 12.842], [6.678, 1.721, 17.49], [5.129, 0.656, 15.476], [2.338, 8.474, 16.937], [6.548, 9.517, 18.285], [2.848, 2.201, 14.638], [1.956, 4.425, 16.187], [6.562, 5.05, 11.405], [1.635, 6.791, 16.969], [8.73, 6.039, 14.824], [7.297, 2.466, 14.883]]}, "run_times": ["melt and quench of 2 cells with the learned potential PET-MAD, 64 runs (168 atoms): 2,407 to 5,410 s each on 4 vCPUs (AMD EPYC, Intel Xeon).", "r²SCAN relaxation, 128 runs (168 atoms): 108 to 1,601 s each on 16 vCPUs (AMD EPYC, Intel Xeon).", "HSE06 single point, 4 runs (168 atoms): 664 to 1,218 s each on 16 vCPUs (AMD EPYC, Intel Xeon)."]}